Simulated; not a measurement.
{"property": "adsorption energy", "adsorbate": "F2", "adsorbate_name": "fluorine", "adsorbate_formula": "F2", "surface": "bare Ru(0001)", "series": ["Adsorption of the halogens on bare Ru(0001), changing the halogen", "Adsorption of fluorinating gases on bare Ru(0001), changing the gas", "Adsorption of F2 on the close-packed faces of bare metals, changing the metal", "Adsorption of F2 on the metals, nitrides and oxides that meet in selective deposition, changing the surface", "Adsorption of F2 on Ru(0001), changing how the surface is ended"], "definition": "The energy of the slab with one adsorbate, less those of the relaxed clean slab and the free adsorbate, so that a negative one means binding. It has no zero-point, thermal or spin–orbit term.", "method": "Plane-wave PAW DFT, with a dipole correction and Gaussian smearing of 0.2 eV, extrapolated to none. r²SCAN+rVV10 relaxed the slabs at a cutoff of 570 eV with a shifted 2×2 mesh, and their energies are single points with a shifted 3×3 mesh. rev-vdW-DF2, vdW-DF2 and RPBE each relaxed the lowest structure and its references again, with no search of its own (so a looser form may be lower in it) and with the slab scaled to its own lattice, at 510 eV (570 for vdW-DF2). The free adsorbate is in a box, at Γ with 0.01 eV of smearing. The DFT code's cutoffs are the middle of a smooth edge, and its single points have its search for lower electronic states. The slab's runs have no spin.", "slab": "The slab was cut from the bulk crystal, with 4 atomic layers. The lowest 2 are held at the bulk's places. Its cell has 64 Ru, and one adsorbate on one side, which is 0.99 per nm².", "search": "The learned potential PET-MAD with D3 and another learned potential proposed poses from 208 starts and 24 further moves. DFT took a few steps in 6 trials, and went on to relax 3. The search was for the whole molecule, and didn't look for its reactions, whose products may lie much lower. Starts were put in contact, so a barrier may lie between the gas and a structure here.", "known_errors": "Against 21 measured energies of atoms, CH₃, CO and NO on late transition metals, most at a higher coverage than ours, r²SCAN+rVV10 failed our check. It missed them by 0.55 eV on average (23% of their mean), always binding too strongly, and changes between like cases by 0.14 eV (38%). The other methods' errors in the energies were 20% in rev-vdW-DF2, 8% in vdW-DF2 and 8% in RPBE. For CO and NO alone r²SCAN+rVV10's error was 51%, and it put CO on another site on 4 of 5 metals where it is measured on top. None of those adsorbates had F. Against the RPA on its own structures, on Cu, Ru, Mo and TiN, r²SCAN+rVV10 bound molecules more strongly by 0.42 eV on average (44%, in 38 cases), and atoms and radicals by 0.45 eV (12%, in 17). rev-vdW-DF2 did so by 21% and 13%. In 70 random cases, two searches that were at least as thorough as this one differed by over 0.05 eV in five (by up to 1.2 eV, or about 50%), and in a sixth only one of them found a minimum with the molecule whole. So a lower structure is missed in a few per cent or more. In 25 cases, 1.3 to 2 times the area moved the energy by 0.02 eV on average (1%), and 0.19 at most. On ten metallic faces two more held layers moved CO's and O's energies by 0.06 eV on average (2%), and by 0.13 at most.", "outcome": "No start stayed whole when DFT relaxed it, even one that began with no bond to the surface, so there is no value for the whole adsorbate. The rest is for the lowest product of those starts or of the same at other sites, which needn't be the lowest that there is.", "energy_of_that_product_eV": {"r²SCAN+rVV10": -6.69, "rev-vdW-DF2": -6.2, "vdW-DF2": -6.21, "RPBE": -5.59}, "agreement": "The 4 functionals agree on the sign. They span 1.10 eV, or 16% of r²SCAN+rVV10's value.", "in_r²SCAN+rVV10": {"geometry": {"about": "A bond here is a distance within 0.4 Å of the sum of two covalent radii, or 0.3 Å with H.", "binding": "It is split into 2 × F (bonded to the surface's Ru). Within the adsorbate 1 F–F bond opened.", "bonds_to_the_surface": {"adsorbate F to surface Ru": {"ang": [2.2, 2.23, 2.25, 2.25, 2.27, 2.27], "bond_index_ICOBI": [0.19, 0.17, 0.16, 0.16, 0.16, 0.16]}}, "height_of_its_lowest_F_over_the_outermost_Ru_ang": 1.64, "largest_move_in_the_slab_but_for_H_ang": {"Ru": 0.04}, "shortest_distance_to_its_periodic_images_ang": 7.16}, "rVV10's_term_within_the_whole_eV": -0.17, "bader_charges_e": {"net_on_the_adsorbate's_atoms": -1.33, "at_its_closest_bonds_before_and_after": {"adsorbate F": [0.0, -0.67], "surface Ru": [-0.06, 0.15]}}, "dipole_of_the_free_adsorbate_debye": 0.0, "work_function_clean_and_covered_eV": [5.15, 5.37], "d_band_centre_of_the_clean_site_from_the_fermi_level_eV": {"Ru": -1.59}, "other_relaxed_structures": [{"binding": "It is split into 2 × F (bonded to the surface's Ru). Within the adsorbate 1 F–F bond opened.", "energy_from_the_same_zero_eV": -6.64}], "structure": {"about": "In Å, from the slab's nearest atom, with z along the outward normal.", "cell_ang": [[10.788, 0.0, 0.0], [-5.394, 9.343, 0.0], [0.0, 0.0, 23.0]], "adsorbate": ["F 1.26 -0.73 1.64", "F -2.75 1.59 1.64"], "nearest_atoms_of_the_slab": ["Ru 0.00 0.00 0.00", "Ru -4.07 2.35 0.01", "Ru -1.40 2.36 0.01", "Ru -2.74 0.04 0.01", "Ru 2.65 0.01 0.01", "Ru 1.31 -2.30 0.01", "Ru 1.33 2.39 0.00", "Ru -1.41 -2.35 0.00", "Ru -2.72 4.72 0.00", "Ru -5.45 0.00 0.00", "Ru 4.03 -2.33 0.00"]}}, "as_the_other_functionals_relaxed_it": {"rev-vdW-DF2": {"lattice_longer_by_percent": 0.5, "bond_from_its_F_to_Ru_ang": 2.21}, "vdW-DF2": {"lattice_longer_by_percent": 3.6, "bond_from_its_F_to_Ru_ang": 2.27}, "RPBE": {"lattice_longer_by_percent": 1.4, "bond_from_its_F_to_Ru_ang": 2.25}}, "orbital_levels_from_the_vacuum_eV": {"about": "An empty level within 1.2 eV of the vacuum is left out.", "r²SCAN+rVV10": {"free_adsorbate": {"highest_filled": -9.88, "lowest_empty": -5.14}}}, "runs_below": "They are those on the slab with its adsorbate, and any that ran out of memory. The references' had like inputs, and are left out with their warnings. The first steps were stopped after six on purpose, which the DFT code can call a failure.", "run_times": ["relaxations with a learned potential, and not DFT (66 atoms): 17 s on one shared H100.", "search for poses with the learned potential PET-MAD-S 1.6.0 and D3 (66 atoms): 270 s on 16 vCPUs (AMD EPYC).", "r²SCAN+rVV10 first steps from several poses in the DFT code, 2 runs (66 atoms): 342 to 426 s each on 8 vCPUs (AMD EPYC).", "r²SCAN+rVV10 relaxation, 2 runs (66 atoms): 142 to 325 s each on 8 vCPUs (AMD EPYC).", "r²SCAN+rVV10 single point, 2 runs (66 atoms): 292 to 939 s each on 8 vCPUs (AMD EPYC).", "rev-vdW-DF2 relaxation (66 atoms): 96 s on 8 vCPUs (AMD EPYC).", "rev-vdW-DF2 single point (66 atoms): 101 s on 8 vCPUs (AMD EPYC).", "vdW-DF2 relaxation (66 atoms): 136 s on 8 vCPUs (AMD EPYC).", "vdW-DF2 single point (66 atoms): 109 s on 8 vCPUs (AMD EPYC).", "RPBE relaxation (66 atoms): 63 s on 8 vCPUs (AMD EPYC).", "RPBE single point (66 atoms): 85 s on 8 vCPUs (AMD EPYC)."]}